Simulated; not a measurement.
{"formula": "KV2Br8", "space_group": "C2/m", "property": "band gap", "method": {"name": "HSE06, without phonons or spin–orbit coupling", "program": "The DFT code, with its own PAW data", "known_error": "In our tests on 44 magnetic insulators of 3d metals, HSE06 missed the measured gap, mostly an edge of absorption, by 0.7 eV on average, and was usually too wide."}, "notes": ["HSE06 can hold up moments and open a false gap in a compound that is really a metal, as many with one d electron or a mixed valence are.", "The remaining notes are on the crystal's structure and ground state.", "r²SCAN+U+rVV10 can choose the wrong magnetic order, or give one to a crystal that really has none."], "caution": "The crystal's structure or ground state is in some doubt; see the notes after the results.", "values": {"band_gap_eV": 0.53, "gap_type": null, "least_direct_gap_eV": null, "sizes_of_the_largest_moments_within_atomic_spheres_μB": {"V": 1.78}}, "structure": {"cell": {"a": 13.236, "b": 7.452, "c": 8.162, "beta": 106.41}, "sites": [["K", "2a", 0, 0, 0], ["V", "4i", 0.2036, 0, 0.6884], ["Br", "4i", 0.1577, 0, 0.3907], ["Br", "4i", 0.3857, 0, 0.8047], ["Br", "8j", 0.1319, 0.2515, 0.7849]], "relaxed_in": "r²SCAN+U+rVV10 (U = 1 eV on V)", "starting_structure": "a calculated one from the Alexandria database"}, "ground_state": {"method": "r²SCAN+U+rVV10", "program": "dft", "energy_above_hull_meV_per_atom": 110, "band_gap_eV": 0.0, "magnetic_order": "ferromagnetic"}, "notes_on_the_results": {"notes": ["By itself the majority spin has a gap of 0.53 eV, and the minority spin one of 2.72.", "The band edges were sought over the whole zone, but the least direct gap wasn't.", "HSE06's state is the lowest that the DFT code found in a search among other orbitals, spin states and valences, in the ground state's cell and magnetic order.", "It lies 5.9 meV per atom below the state that HSE06 reaches without a search, which has no gap.", "Atoms of V whose moments are alike in size in r²SCAN+U+rVV10, at about 1.47 μB, have from 1.13 to 1.79 μB in it.", "Its electrons have less symmetry than the structure, which wasn't relaxed in that state.", "A distortion would probably widen the gap.", "The search can miss a lower state, and doesn't try orders of the charges or orbitals that need a larger cell.", "The gap is from a k-mesh of 48 points, and changes by under 1% on one of 144.", "The structure was relaxed as a metal's, since r²SCAN+U+rVV10 leaves it no gap.", "The remaining notes are on the crystal's structure and ground state.", "The crystal's relaxation moved far from the starting structure.", "The ground state's Fermi level lies about 0.2 eV below a gap of about 1.2 eV, with 1 hole between them for every 11 atoms.", "The crystal comes out as a metal with its U, which suits insulators: a U favours moments, and an order of charges or orbitals that would open a gap can be missed."]}, "run_times": {"this_property": ["HSE06 single point (11 atoms, 48 k-points, spin-polarised): 37 s on 16 vCPUs (Intel Xeon).", "HSE06 search for a lower state of the electrons (11 atoms, 48 k-points, spin-polarised): 7.4 min on 16 vCPUs (Intel Xeon).", "HSE06 single point with a search for the band edges (11 atoms, 48 k-points, spin-polarised): 41 s on 16 vCPUs (Intel Xeon).", "HSE06 single point with a search for the band edges, on a denser k-mesh (11 atoms, 144 k-points, spin-polarised): 2.1 min on 16 vCPUs (Intel Xeon).", "Together these used 2.9 vCPU-hours."]}}